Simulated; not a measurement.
{"formula": "Sc", "space_group": "P6_3/mmc", "property": "surface energy and work function", "of": {"face": "(0 0 0 1)", "termination": "Sc, with Sc at 2.67 Å beneath it as cut"}, "method": {"name": "r²SCAN on a slab", "program": "dft", "known_error": "In our r²SCAN tests on four faces of Fe and Ni, work functions were 0.25 to 1.0 eV too low, and Fe's mean surface energy matched measurement; other magnets' are untested."}, "notes": ["The slab was started in the crystal's magnetic order, and no other was tried at the face.", "The surface stress is rough: in our test on one face of a metal, it went from 0.8 to 1.9 N/m with the mesh and the thickness.", "The moments are sizes, for each element's outermost atoms, however deep those lie. Each is within a sphere whose radius is about 0.4 of its atom's shortest bond, so a change in that bond at the face changes the value by that alone.", "The cut breaks 32.1 Sc–Sc (3.27 Å) bonds per nm², for the two new faces together.", "The slab is bare and stoichiometric. A learned potential (PET-OMat) chose its cut and starting positions, from which r²SCAN relaxed it. A reconstruction may have been missed, and no other thickness was tried.", "The remaining notes are on the crystal's structure and ground state.", "r²SCAN can give a metal moments that are too large, or that the real one lacks, and can choose the wrong order."], "structure": {"cell": {"a": 3.287, "c": 5.333}, "sites": [["Sc", "2c", "1/3", "2/3", 0.25]], "relaxed_in": "r²SCAN", "starting_structure": "a measured one from the Crystallography Open Database", "slab": {"atoms": 6, "thickness_A": 16.0, "surface_cell": {"a": 3.29, "b": 3.29, "gamma": 120.0}}}, "values": {"surface_energy_J_per_m2": 1.29, "work_function_eV": 3.76, "tensile_surface_stress_averaged_over_directions_N_per_m": 0.7, "outer_atoms_move_out_from_slab_middle_A": {"Sc": -0.05}, "moment_within_spheres_of_topmost_atoms_μB": {"Sc": 0.2}, "their_moment_within_spheres_in_the_crystal_μB": {"Sc": 0.45}}, "measured": ["The measured work function is 3.5 ± 0.15 eV, at room temperature, by photoelectric yield, on a polycrystalline film (Eastman, Physical Review B, 1970).", "A measured value depends on the face, and on how clean and flat the surface was.", "Measured on Sc (hcp, P63/mmc): work function 3.5 eV.", "Measured on Sc (P63/mmc): work function 3.5 eV."], "ground_state": {"method": "r²SCAN", "program": "dft", "energy_above_hull_meV_per_atom": 0, "magnetic_order": "ferromagnetic"}, "run_times": {"this_property": ["The learned potential PET-OMat, first guess at the structure, which DFT may not use (2 atoms): 10 s on 4 vCPUs (Intel Xeon).", "The learned potential PET-OMat, screening and relaxations of candidate slabs, 3 runs (at most 96 atoms): from 16 s (1 face) to 34 s (12 faces) on 16 vCPUs, summing to 70 s.", "r²SCAN relaxation in a fixed cell, 3 runs (spin-polarised, cell with vacuum, 4 steps): from 11 s (6 atoms, 121 k-points) to 50 s (12 atoms, 66 k-points) on 16 vCPUs (AMD EPYC), summing to 97 s.", "r²SCAN single point, 4 runs (spin-polarised): from 13 s (2 atoms, 3,757 k-points) to 73 s (2 atoms, 3,978 k-points) on 4 vCPUs (AMD EPYC), summing to 2.6 min.", "r²SCAN single point, 2 runs (spin-polarised, cell with vacuum): 49 s (10 atoms, 187 k-points) and 77 s (12 atoms, 153 k-points) on 16 vCPUs (AMD EPYC).", "Together these used 89 vCPU-minutes.", "These runs were for 3 cuts of its faces together."]}}